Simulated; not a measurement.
{"material": "amorphous Al₅₆Si₄₄ oxide", "family": "silicate glasses and oxynitrides", "design": {"base": "Si", "second": "Al", "second_percent": 56, "third": null, "third_percent": 0, "fourth": null, "fourth_percent": 0, "nitrogen": 0}, "nominal_atomic_percent": {"Al": 20.59, "O": 63.24, "Si": 16.18}, "method": "One cell of this glass, which learned potentials quenched from the melt and DFT then relaxed. One cell's values scatter about the glass's. Springs kept the hot anions from pairing. So fast a quench leaves more disorder than a real glass has, and the composition may really crystallise or unmix. VASP then calculated the cells in r²SCAN+rVV10 at one k-point, without spin. A cell counts as relaxed if no force is over 0.15 eV/Å. A learned potential proposes how the ions follow a strain or a field, and directions in which it slides are pinned. That can leave one cell's modulus a fifth too high. The moduli are Voigt's averages, an upper bound. Neighbours are counted within 1.32 times the cation's usual distance to its three nearest anions, and their means are over the cations. The mean bond length averages each kind of bond's median. The formation energy is from the elements' crystals and molecules, whose runs had their own cutoff and k-meshes, with no correction. The electrons' responses are plain r²SCAN's. The spectrum is of independent electrons on a finer mesh, with the empty bands raised by HSE06's shift. Tauc's line is fitted where α is 30,000 to 200,000 per cm, and no gap is given where it ends well below the cells' lowest transitions. The index is at 633 nm, from ε∞ in a finite field, with that spectrum's dispersion.", "check_against_measurements": {"summary": "Against measurements on dense films and bulk glasses of oxides and oxynitrides, this method's mean error, and its root-mean-square error in a change, were: density 1% low and 5% (45 cases); Young's modulus 18% low and 21% (29 cases); index 1% high and 3% (34 cases); dielectric constant κ 3% low and 37% (76 cases); Tauc gap 13% low and 23% (31 cases, and 1 with no value). Over amorphous materials of all sorts, they were 1% high and 2% for 50 bond lengths, and 1% high and 13% for 53 coordination numbers. No formation energy or thermal conductivity was compared.", "properties": {"density": {"bar": "met", "least_change_taken_as_resolved": "12%"}, "Young's modulus": {"bar": "missed, with an error in a change of 21% (23% among films), against a bar of 11% and 64% for predicting no change", "least_change_taken_as_resolved": "26%"}, "refractive index": {"bar": "missed, with an error in a change of 4.1% among films, against a bar of 3.5% and 19% for predicting no change", "least_change_taken_as_resolved": "7%"}, "dielectric constant κ": {"bar": "missed, with an error in a change of 37% (45% among films), against a bar of 15% and 90% for predicting no change", "least_change_taken_as_resolved": "57%"}, "Tauc gap": {"bar": "missed, with an error in a change of 23%, against a bar of 9% and 39% for predicting no change", "least_change_taken_as_resolved": "26%"}, "mean bond length": {"bar": "missed, with an error in a change of 2.7% among films, against a bar of 2% and 22% for predicting no change", "least_change_taken_as_resolved": "4%"}, "mean coordination number": {"bar": "missed, with an error in a change of 13% (15% among films), against a bar of 10% and 69% for predicting no change", "least_change_taken_as_resolved": "17%"}}}, "atoms_in_the_cell": {"Al": 22, "O": 65, "Si": 16}, "density_g_per_cm3": 2.964, "youngs_modulus_gpa": 137.237, "mean_coordination": 4.474, "mean_bond_length_angstrom": 1.755, "formation_energy_ev_per_atom": -3.068, "static_dielectric_constant": 6.853, "refractive_index": 1.626, "tauc_gap_ev": 5.984, "bulk_modulus_gpa": 93.499, "shear_modulus_gpa": 54.66, "electronic_dielectric_constant": 2.61, "hse06_gap_between_levels_at_gamma_ev": 5.814, "failures": [], "structure_from_the_learned_potential": {"cubic_cell_side_angstrom": 10.536, "positions_angstrom": {"Al": [[4.361, 4.107, 7.54], [5.994, 8.265, 3.974], [10.121, 5.612, 2.547], [3.082, 8.598, 5.13], [5.257, 3.537, 10.184], [1.188, 8.369, 3.084], [1.35, 2.629, 1.894], [3.754, 8.985, 1.883], [7.259, 4.136, 2.113], [9.589, 2.646, 3.581], [5.419, 9.142, 6.844], [1.72, 7.604, 0.662], [7.379, 10.129, 8.476], [7.627, 6.75, 0.59], [4.974, 6.472, 1.522], [3.879, 5.467, 4.82], [3.418, 7.21, 7.423], [9.967, 6.125, 9.869], [0.487, 0.096, 1.706], [5.535, 0.448, 0.85], [0.875, 2.218, 6.389], [1.229, 4.22, 4.473]], "O": [[1.828, 9.252, 1.356], [8.995, 0.033, 5.469], [6.725, 5.757, 1.737], [2.93, 8.996, 6.915], [3.613, 7.829, 9.077], [8.48, 2.486, 4.94], [3.401, 7.285, 1.059], [3.378, 2.813, 2.541], [3.242, 6.896, 5.573], [4.545, 4.582, 0.892], [0.3, 7.737, 9.98], [2.857, 8.909, 3.453], [10.238, 1.747, 2.144], [9.325, 7.808, 5.89], [8.856, 9.292, 8.844], [0.888, 9.624, 8.292], [8.435, 3.778, 8.195], [5.908, 4.506, 8.733], [7.731, 8.946, 3.958], [8.166, 6.112, 9.391], [8.957, 1.924, 9.918], [0.962, 6.885, 2.114], [1.927, 0.849, 6.524], [9.34, 5.829, 0.909], [4.594, 1.853, 0.175], [7.13, 0.971, 1.594], [1.21, 3.907, 6.803], [0.475, 2.634, 4.707], [6.975, 3.255, 0.397], [4.69, 9.498, 0.32], [8.074, 8.334, 1.278], [2.877, 0.618, 8.972], [9.19, 6.978, 3.271], [3.031, 5.457, 7.816], [0.206, 5.651, 4.677], [0.632, 5.121, 9.156], [1.911, 2.323, 0.258], [5.242, 7.326, 7.116], [6.734, 0.709, 9.779], [5.89, 3.394, 2.922], [4.803, 0.214, 7.063], [1.091, 8.164, 4.874], [5.258, 8.05, 2.459], [10.383, 10.339, 0.134], [0.895, 4.18, 2.651], [2.872, 4.133, 4.811], [0.833, 6.573, 7.028], [7.218, 9.229, 6.629], [3.851, 1.203, 4.659], [8.851, 4.091, 2.825], [1.894, 0.974, 2.685], [5.071, 5.048, 6.095], [5.859, 7.139, 10.478], [10.168, 9.372, 2.781], [3.742, 3.272, 9.05], [6.412, 6.772, 4.743], [6.391, 1.056, 5.267], [4.718, 2.7, 6.652], [7.426, 5.79, 6.969], [5.935, 9.087, 8.67], [4.895, 9.011, 5.109], [4.423, 0.238, 2.302], [7.858, 1.276, 7.469], [10.314, 1.901, 7.67], [4.288, 5.504, 3.093]], "Si": [[7.612, 1.695, 0.242], [3.144, 1.947, 9.847], [10.34, 9.333, 9.454], [4.498, 4.003, 2.446], [7.91, 1.259, 5.734], [6.114, 6.281, 6.206], [3.444, 1.231, 3.127], [4.9, 1.327, 5.916], [2.212, 10.342, 7.696], [8.407, 9.068, 5.541], [0.191, 7.01, 5.578], [7.451, 5.027, 8.378], [1.381, 5.175, 7.735], [4.987, 8.321, 9.756], [8.809, 8.394, 2.692], [8.959, 2.262, 8.335]]}}, "structure_relaxed_by_dft": {"cubic_cell_side_angstrom": 10.529, "positions_angstrom": {"Al": [[4.361, 4.101, 7.53], [5.996, 8.273, 3.967], [10.11, 5.614, 2.553], [3.08, 8.593, 5.126], [5.245, 3.536, 10.173], [1.191, 8.374, 3.082], [1.348, 2.632, 1.898], [3.754, 8.973, 1.88], [7.251, 4.133, 2.117], [9.576, 2.647, 3.583], [5.418, 9.129, 6.838], [1.72, 7.595, 0.667], [7.364, 10.12, 8.461], [7.621, 6.744, 0.597], [4.974, 6.466, 1.525], [3.874, 5.464, 4.816], [3.419, 7.198, 7.413], [9.958, 6.121, 9.868], [0.485, 0.103, 1.706], [5.523, 0.444, 0.836], [0.879, 2.213, 6.38], [1.227, 4.223, 4.466]], "O": [[1.828, 9.245, 1.356], [9.0, 0.042, 5.469], [6.719, 5.754, 1.744], [2.934, 8.987, 6.911], [3.601, 7.816, 9.065], [8.479, 2.501, 4.953], [3.401, 7.274, 1.062], [3.361, 2.808, 2.538], [3.242, 6.892, 5.569], [4.537, 4.582, 0.891], [0.294, 7.734, 9.985], [2.862, 8.908, 3.451], [10.228, 1.75, 2.15], [9.324, 7.813, 5.894], [8.844, 9.289, 8.836], [0.887, 9.604, 8.287], [8.443, 3.776, 8.188], [5.906, 4.496, 8.726], [7.73, 8.951, 3.956], [8.158, 6.107, 9.39], [8.95, 1.919, 9.913], [0.961, 6.883, 2.122], [1.924, 0.841, 6.511], [9.328, 5.832, 0.917], [4.584, 1.853, 0.17], [7.121, 0.96, 1.592], [1.213, 3.896, 6.806], [0.475, 2.636, 4.7], [6.964, 3.255, 0.402], [4.685, 9.484, 0.317], [8.067, 8.334, 1.275], [2.875, 0.609, 8.962], [9.18, 6.978, 3.278], [3.039, 5.447, 7.802], [0.203, 5.646, 4.678], [0.639, 5.122, 9.16], [1.903, 2.32, 0.26], [5.244, 7.316, 7.107], [6.715, 0.709, 9.765], [5.88, 3.394, 2.926], [4.813, 0.211, 7.062], [1.096, 8.163, 4.873], [5.26, 8.049, 2.455], [10.38, 10.336, 0.134], [0.892, 4.189, 2.646], [2.871, 4.129, 4.806], [0.839, 6.566, 7.027], [7.214, 9.236, 6.627], [3.847, 1.186, 4.655], [8.841, 4.092, 2.828], [1.883, 0.966, 2.684], [5.073, 5.043, 6.083], [5.856, 7.124, 10.471], [10.164, 9.37, 2.784], [3.732, 3.271, 9.036], [6.425, 6.784, 4.734], [6.392, 1.053, 5.251], [4.714, 2.699, 6.634], [7.433, 5.784, 6.961], [5.929, 9.071, 8.661], [4.894, 9.003, 5.105], [4.412, 0.238, 2.286], [7.844, 1.274, 7.467], [10.306, 1.888, 7.654], [4.285, 5.506, 3.093]], "Si": [[7.601, 1.692, 0.238], [3.134, 1.944, 9.833], [10.326, 9.324, 9.45], [4.485, 3.999, 2.447], [7.906, 1.265, 5.734], [6.124, 6.274, 6.192], [3.434, 1.224, 3.125], [4.901, 1.32, 5.909], [2.206, 10.326, 7.688], [8.404, 9.072, 5.541], [0.191, 7.009, 5.579], [7.451, 5.021, 8.372], [1.387, 5.168, 7.736], [4.981, 8.305, 9.744], [8.803, 8.394, 2.692], [8.955, 2.253, 8.328]]}}, "run_times": ["melt and quench on the learned potential PET-MAD-S 1.6 (with VASP's single points, to correct its pressure), 5 runs (98 atoms): 3,526 to 5,509 s each on 4 vCPUs (AMD EPYC, Intel Xeon).", "r²SCAN+rVV10 relaxation in VASP, 6 runs (98 to 103 atoms): 179 to 412 s each on 16 vCPUs (AMD EPYC, Intel Xeon).", "r²SCAN response to a field in VASP, 4 runs (98 to 103 atoms): 482 to 956 s each on 16 vCPUs (AMD EPYC, Intel Xeon).", "r²SCAN+rVV10 force constants in VASP, 4 runs (98 to 103 atoms): 470 to 578 s each on 16 vCPUs (AMD EPYC).", "r²SCAN+rVV10 elastic constants in VASP, 6 runs (98 to 103 atoms): 525 to 834 s each on 16 vCPUs (AMD EPYC).", "HSE06 levels in VASP, 4 runs (98 to 103 atoms): 80 to 139 s each on 16 vCPUs (AMD EPYC, Intel Xeon).", "r²SCAN optical spectrum in VASP, 4 runs (98 to 103 atoms): 331 to 676 s each on 16 vCPUs (AMD EPYC, Intel Xeon).", "melt and quench on the learned potential PET-MAD-S 1.6 (103 atoms): 5,330 s on 4 vCPUs (AMD EPYC)."]}